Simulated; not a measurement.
{"material": "amorphous La₀.₉Al₀.₁O₀.₉₁N₀.₃₉ on Si", "family": "amorphous insulators on silicon, germanium and other cubic channels", "design": {"channel": "Si", "host": "La", "guest": "Al", "share": 0.1, "nitrogen": 0.3}, "what": "one periodic stack of amorphous La₀.₉Al₀.₁O₀.₉₁N₀.₃₉ and Si(001), with two interfaces", "formula": "Al5La41N22O52Si88", "method": "A stack is periodic, with two abrupt interfaces on Si(001), and has no native oxide, interlayer, hydrogen or fixed charge. The insulator has just enough extra anions to take the electrons of the faces' cut bonds. The insulator was melted and quenched between the faces by the learned potential PET-MAD, with every mass set to 25 u, under restraints that keep the channel whole, its back bonds free of anions, the anions apart and the film unpolarised. Then r²SCAN relaxed it for up to about eight steps at one k-point, with the channel's inner planes held, and lined up the two sides by the potentials at their atoms. The insulator's edges are medians over 6 cells of the glass alone, which PET-MAD quenched and r²SCAN relaxed. They are from PBE0 with 1/ε∞ of exact exchange, in one snapshot of PET-MAD's zero-point and 300 K vibrations. The channel's edges are HSE06's at r²SCAN's lattice, with the valence edge raised as spin–orbit coupling raises r²SCAN's. The code is our DFT code, but for the channel's lattice and spin–orbit shift and the glass's ε∞, which are VASP's.", "check_against_measurements": {"summary": "This method failed its check, against internal photoemission from one group on 12 channels and photoemission from seven groups on silicon. Between channels, a change in the insulator's conduction edge over the channel's valence edge was 0.68 eV off (root mean square), where 0.5 was allowed and predicting no change gives 0.70. A change of insulator was 0.69 eV off for electrons, against 0.64, and 0.87 for holes, against 0.92. Without silica, both were about twice as far off as predicting no change. Against internal photoemission, the conduction edges of insulators other than silica lay 0.5 eV too low on silicon, on average, and 0.5 eV too high on germanium. Barriers for holes were 0.7 eV too high on average, and Al₂O₃'s and HfO₂'s on silicon 0.9 to 2.3 eV too high. Nine of the alloy channels weren't compared, SiGe among them. The channel's gap, which the barrier for electrons subtracts, is unchecked, as are the density, the permittivity and the bonds.", "properties": {}}, "caveats": ["The potential feels no long-range field, and it sets where the ions near the interface end up, and so the interface's dipole. Melting eight pairs again in r²SCAN moved their mean barriers by up to 0.7 eV, and the standard errors leave that out.", "A stack has a gap if r²SCAN gives it over 0.3 eV at its one k-point. The others are averaged in, and the mean is unsound if they are the majority.", "By our own rule, a cell is partly crystallised if its cations' strongest Bragg peak is over half a perfect crystal's. Glassy ones have 0.15 to 0.4 of it, and some lie between.", "The hybrid's gaps of these glasses can miss those of real films by about 2 eV either way. Silica's is 9.9 eV against a measured 8.9 (Afanas'ev and Stesmans, 2000)."], "against_photoemission": "This very pair wasn't compared. In the check's AlLaO₃ on Si, the insulator's conduction edge over the channel's valence edge is within 0.1 eV of one group's measured value, and the barrier for holes is 0.36 eV above what follows from that group's gap of the insulator. Nitrogen moves the valence edge, and this design may miss by another amount.", "this_stack": {"electron_barrier_ev": 0.646, "hole_barrier_ev": 1.338, "r2scan_gap_at_one_k_point_ev": 1.077}, "mean_of_all_stacks": {"electron_barrier_ev": 0.643, "hole_barrier_ev": 1.344, "percent_with_a_gap": 100.0}, "partly_crystallised": false, "strongest_bragg_peak_of_the_cations": 0.278, "mean_atom_of_the_channel_faces": {"bonds_to_insulator_anions": 2.0, "bonds_to_insulator_cations": 0.0, "bonds_along_the_face": 0.0, "share_with_under_four_bonds": 0.0}, "largest_force_left_ev_angstrom": 0.342, "quench_ps": 14.1, "structure_from_learned_potential": {"lattice_angstrom": [[10.88, 0.0, 0.0], [0.0, 10.88, 0.0], [0.0, 0.0, 33.265]], "sites_fractional": [["Si", 0.0196, 0.025, 0.41], ["Si", 0.2298, 0.2259, 0.4071], ["Si", 0.9753, 0.4736, 0.4097], ["Si", 0.2719, 0.7686, 0.4116], ["Si", 0.4869, 0.9784, 0.4048], ["Si", 0.7744, 0.2762, 0.4116], ["Si", 0.5319, 0.5134, 0.4084], ["Si", 0.7278, 0.7313, 0.4162], ["Si", 0.1214, 0.3722, 0.3678], ["Si", 0.3773, 0.1253, 0.3671], ["Si", 0.1238, 0.8735, 0.3702], ["Si", 0.3762, 0.62, 0.3699], ["Si", 0.6355, 0.3757, 0.367], ["Si", 0.8752, 0.1287, 0.3695], ["Si", 0.6329, 0.8693, 0.3684], ["Si", 0.8709, 0.6245, 0.3709], ["Si", 0.9989, 0.2484, 0.3266], ["Si", 0.2488, 0.9979, 0.3274], ["Si", 0.9977, 0.7485, 0.3291], ["Si", 0.2492, 0.4988, 0.328], ["Si", 0.5029, 0.2528, 0.3274], ["Si", 0.7524, 0.001, 0.3281], ["Si", 0.5002, 0.7481, 0.3279], ["Si", 0.7533, 0.5041, 0.3265], ["Si", 0.125, 0.125, 0.2862], ["Si", 0.375, 0.375, 0.2862], ["Si", 0.125, 0.625, 0.2862], ["Si", 0.375, 0.875, 0.2862], ["Si", 0.625, 0.125, 0.2862], ["Si", 0.875, 0.375, 0.2862], ["Si", 0.625, 0.625, 0.2862], ["Si", 0.875, 0.875, 0.2862], ["Si", 0.0, 0.0, 0.2453], ["Si", 0.25, 0.25, 0.2453], ["Si", 0.0, 0.5, 0.2453], ["Si", 0.25, 0.75, 0.2453], ["Si", 0.5, 0.0, 0.2453], ["Si", 0.75, 0.25, 0.2453], ["Si", 0.5, 0.5, 0.2453], ["Si", 0.75, 0.75, 0.2453], ["Si", 0.125, 0.375, 0.2044], ["Si", 0.375, 0.125, 0.2044], ["Si", 0.125, 0.875, 0.2044], ["Si", 0.375, 0.625, 0.2044], ["Si", 0.625, 0.375, 0.2044], ["Si", 0.875, 0.125, 0.2044], ["Si", 0.625, 0.875, 0.2044], ["Si", 0.875, 0.625, 0.2044], ["Si", 0.0, 0.25, 0.1635], ["Si", 0.25, 0.0, 0.1635], ["Si", 0.0, 0.75, 0.1635], ["Si", 0.25, 0.5, 0.1635], ["Si", 0.5, 0.25, 0.1635], ["Si", 0.75, 0.0, 0.1635], ["Si", 0.5, 0.75, 0.1635], ["Si", 0.75, 0.5, 0.1635], ["Si", 0.125, 0.125, 0.1226], ["Si", 0.375, 0.375, 0.1226], ["Si", 0.125, 0.625, 0.1226], ["Si", 0.375, 0.875, 0.1226], ["Si", 0.625, 0.125, 0.1226], ["Si", 0.875, 0.375, 0.1226], ["Si", 0.625, 0.625, 0.1226], ["Si", 0.875, 0.875, 0.1226], ["Si", 0.999, 0.0013, 0.0805], ["Si", 0.2491, 0.2519, 0.0807], ["Si", 0.9979, 0.5037, 0.0818], ["Si", 0.2499, 0.7489, 0.0822], ["Si", 0.4956, 0.0056, 0.0818], ["Si", 0.7491, 0.2503, 0.0802], ["Si", 0.4979, 0.5016, 0.0808], ["Si", 0.749, 0.752, 0.0814], ["Si", 0.1268, 0.3829, 0.0405], ["Si", 0.3705, 0.1278, 0.0387], ["Si", 0.1256, 0.8725, 0.0418], ["Si", 0.3735, 0.6274, 0.0393], ["Si", 0.6184, 0.3752, 0.0391], ["Si", 0.8775, 0.1273, 0.0375], ["Si", 0.6235, 0.8812, 0.0424], ["Si", 0.877, 0.6323, 0.04], ["Si", 0.9853, 0.2829, 0.9993], ["Si", 0.2634, 0.978, 0.0001], ["Si", 0.0206, 0.7386, 0.9976], ["Si", 0.2256, 0.5255, 0.9973], ["Si", 0.5087, 0.234, 0.9948], ["Si", 0.7237, 0.0199, 0.9987], ["Si", 0.4776, 0.7819, 0.0021], ["Si", 0.7679, 0.4858, 0.0026], ["O", 0.021, 0.984, 0.6289], ["La", 0.3013, 0.233, 0.7322], ["N", 0.388, 0.4296, 0.7295], ["La", 0.8426, 0.7228, 0.7269], ["N", 0.1769, 0.194, 0.5772], ["O", 0.1603, 0.433, 0.5178], ["O", 0.3668, 0.0384, 0.8833], ["N", 0.968, 0.6639, 0.5268], ["O", 0.2848, 0.4437, 0.5882], ["O", 0.5388, 0.7201, 0.9609], ["N", 0.2399, 0.7272, 0.4594], ["N", 0.9346, 0.835, 0.8689], ["O", 0.8974, 0.3841, 0.8361], ["O", 0.7373, 0.5768, 0.8723], ["La", 0.7747, 0.9368, 0.8305], ["O", 0.1859, 0.037, 0.9625], ["O", 0.4167, 0.6035, 0.5161], ["La", 0.4725, 0.8706, 0.5993], ["N", 0.6112, 0.0812, 0.6127], ["Al", 0.3425, 0.0074, 0.6755], ["O", 0.8739, 0.3834, 0.9881], ["O", 0.3632, 0.8455, 0.6827], ["O", 0.4308, 0.6138, 0.8879], ["O", 0.9473, 0.5565, 0.7563], ["O", 0.5304, 0.0169, 0.4507], ["La", 0.6188, 0.2153, 0.6777], ["La", 0.8851, 0.3851, 0.7125], ["O", 0.7747, 0.1396, 0.5417], ["N", 0.7004, 0.8294, 0.6805], ["La", 0.7523, 0.7184, 0.5339], ["O", 0.5558, 0.3695, 0.631], ["O", 0.6188, 0.1309, 0.8293], ["La", 0.166, 0.5231, 0.7531], ["La", 0.4973, 0.5007, 0.9443], ["O", 0.4786, 0.641, 0.6105], ["O", 0.5913, 0.6065, 0.7154], ["La", 0.7979, 0.9558, 0.632], ["O", 0.5223, 0.214, 0.5396], ["N", 0.7745, 0.787, 0.4609], ["La", 0.0102, 0.7512, 0.4611], ["O", 0.1966, 0.0479, 0.6967], ["O", 0.7669, 0.7535, 0.794], ["O", 0.4558, 0.0805, 0.7057], ["O", 0.5, 0.8496, 0.7926], ["La", 0.6976, 0.3237, 0.8107], ["O", 0.6979, 0.2064, 0.4476], ["La", 0.389, 0.2091, 0.6019], ["La", 0.0855, 0.1851, 0.6442], ["Al", 0.0287, 0.7462, 0.9069], ["O", 0.6203, 0.1305, 0.9893], ["N", 0.7577, 0.9747, 0.9516], ["Al", 0.1581, 0.3569, 0.5656], ["O", 0.615, 0.63, 0.4246], ["O", 0.8628, 0.5622, 0.6687], ["O", 0.141, 0.6, 0.8166], ["O", 0.7985, 0.7581, 0.6016], ["O", 0.1219, 0.6288, 0.9858], ["O", 0.2225, 0.0708, 0.7919], ["La", 0.4936, 0.23, 0.4697], ["La", 0.0627, 0.2497, 0.8255], ["La", 0.4428, 0.8191, 0.4913], ["N", 0.3226, 0.8482, 0.547], ["La", 0.2217, 0.5475, 0.8779], ["La", 0.4379, 0.0294, 0.8185], ["N", 0.3747, 0.8827, 0.9821], ["La", 0.1604, 0.9742, 0.5725], ["La", 0.1481, 0.8129, 0.6705], ["N", 0.9691, 0.801, 0.9547], ["N", 0.8745, 0.3751, 0.4325], ["La", 0.3967, 0.8358, 0.9124], ["O", 0.3826, 0.8743, 0.4173], ["N", 0.3182, 0.0117, 0.621], ["La", 0.667, 0.624, 0.646], ["La", 0.7426, 0.7647, 0.9281], ["N", 0.6137, 0.8699, 0.8795], ["La", 0.5175, 0.4779, 0.5619], ["Al", 0.5515, 0.4668, 0.743], ["La", 0.2546, 0.2072, 0.9223], ["O", 0.9653, 0.9787, 0.4531], ["N", 0.0492, 0.5414, 0.4484], ["La", 0.2656, 0.502, 0.4596], ["O", 0.1855, 0.6063, 0.6896], ["N", 0.6818, 0.3427, 0.7376], ["La", 0.8633, 0.4103, 0.9101], ["O", 0.5701, 0.4883, 0.797], ["O", 0.7842, 0.2201, 0.9002], ["La", 0.7564, 0.01, 0.4775], ["O", 0.2909, 0.2763, 0.4485], ["O", 0.1306, 0.1212, 0.4203], ["N", 0.732, 0.5087, 0.5651], ["N", 0.6129, 0.9226, 0.5344], ["La", 0.6177, 0.1038, 0.9117], ["O", 0.4863, 0.4382, 0.4482], ["O", 0.0013, 0.3968, 0.5809], ["La", 0.9566, 0.6044, 0.6033], ["La", 0.529, 0.8194, 0.7239], ["La", 0.5765, 0.6716, 0.8341], ["La", 0.1201, 0.9352, 0.8441], ["La", 0.7894, 0.2971, 0.592], ["O", 0.0104, 0.5846, 0.8964], ["La", 0.9455, 0.4501, 0.5034], ["O", 0.7207, 0.5281, 0.9576], ["O", 0.2789, 0.4752, 0.9542], ["O", 0.1286, 0.7332, 0.6059], ["La", 0.3493, 0.4942, 0.6605], ["La", 0.2302, 0.6499, 0.5508], ["O", 0.0338, 0.2515, 0.9539], ["Al", 0.6265, 0.0816, 0.5571], ["O", 0.9533, 0.0513, 0.8065], ["O", 0.2074, 0.336, 0.8681], ["N", 0.4713, 0.2753, 0.9471], ["O", 0.0871, 0.1006, 0.882], ["La", 0.0371, 0.0571, 0.7437], ["N", 0.0837, 0.2902, 0.7473], ["O", 0.0058, 0.8539, 0.7223], ["N", 0.8485, 0.2245, 0.6584], ["La", 0.9158, 0.6131, 0.8277], ["O", 0.1865, 0.7776, 0.8927], ["O", 0.2795, 0.2841, 0.6623], ["La", 0.9674, 0.0344, 0.9388]]}, "structure_after_r2scan": {"lattice_angstrom": [[10.88, 0.0, 0.0], [0.0, 10.88, 0.0], [0.0, 0.0, 33.265]], "sites_fractional": [["Si", 0.0192, 0.0196, 0.4102], ["Si", 0.227, 0.2223, 0.4068], ["Si", 0.9721, 0.4712, 0.4093], ["Si", 0.2707, 0.7658, 0.413], ["Si", 0.4826, 0.9768, 0.4042], ["Si", 0.7713, 0.2733, 0.4109], ["Si", 0.5281, 0.5128, 0.4089], ["Si", 0.7242, 0.731, 0.4156], ["Si", 0.1201, 0.3712, 0.368], ["Si", 0.3751, 0.1243, 0.3666], ["Si", 0.1239, 0.8699, 0.3707], ["Si", 0.3742, 0.6199, 0.3702], ["Si", 0.6326, 0.3752, 0.3674], ["Si", 0.8736, 0.1251, 0.3701], ["Si", 0.6298, 0.8684, 0.3682], ["Si", 0.8693, 0.6242, 0.3713], ["Si", 0.9974, 0.2463, 0.3268], ["Si", 0.2471, 0.9957, 0.3273], ["Si", 0.9969, 0.7474, 0.3289], ["Si", 0.2486, 0.4976, 0.328], ["Si", 0.5018, 0.2521, 0.3272], ["Si", 0.7511, 0.9996, 0.3279], ["Si", 0.4985, 0.7469, 0.3276], ["Si", 0.7518, 0.5028, 0.3266], ["Si", 0.125, 0.125, 0.2862], ["Si", 0.375, 0.375, 0.2862], ["Si", 0.125, 0.625, 0.2862], ["Si", 0.375, 0.875, 0.2862], ["Si", 0.625, 0.125, 0.2862], ["Si", 0.875, 0.375, 0.2862], ["Si", 0.625, 0.625, 0.2862], ["Si", 0.875, 0.875, 0.2862], ["Si", 0.0, 0.0, 0.2453], ["Si", 0.25, 0.25, 0.2453], ["Si", 0.0, 0.5, 0.2453], ["Si", 0.25, 0.75, 0.2453], ["Si", 0.5, 0.0, 0.2453], ["Si", 0.75, 0.25, 0.2453], ["Si", 0.5, 0.5, 0.2453], ["Si", 0.75, 0.75, 0.2453], ["Si", 0.125, 0.375, 0.2044], ["Si", 0.375, 0.125, 0.2044], ["Si", 0.125, 0.875, 0.2044], ["Si", 0.375, 0.625, 0.2044], ["Si", 0.625, 0.375, 0.2044], ["Si", 0.875, 0.125, 0.2044], ["Si", 0.625, 0.875, 0.2044], ["Si", 0.875, 0.625, 0.2044], ["Si", 0.0, 0.25, 0.1635], ["Si", 0.25, 0.0, 0.1635], ["Si", 0.0, 0.75, 0.1635], ["Si", 0.25, 0.5, 0.1635], ["Si", 0.5, 0.25, 0.1635], ["Si", 0.75, 0.0, 0.1635], ["Si", 0.5, 0.75, 0.1635], ["Si", 0.75, 0.5, 0.1635], ["Si", 0.125, 0.125, 0.1226], ["Si", 0.375, 0.375, 0.1226], ["Si", 0.125, 0.625, 0.1226], ["Si", 0.375, 0.875, 0.1226], ["Si", 0.625, 0.125, 0.1226], ["Si", 0.875, 0.375, 0.1226], ["Si", 0.625, 0.625, 0.1226], ["Si", 0.875, 0.875, 0.1226], ["Si", 0.9999, 0.0001, 0.0806], ["Si", 0.2498, 0.251, 0.0808], ["Si", 0.0012, 0.5005, 0.0815], ["Si", 0.25, 0.7485, 0.0822], ["Si", 0.4997, 0.0021, 0.0817], ["Si", 0.7497, 0.2496, 0.0804], ["Si", 0.4991, 0.5002, 0.0811], ["Si", 0.7509, 0.7509, 0.0814], ["Si", 0.1286, 0.379, 0.0392], ["Si", 0.3727, 0.1257, 0.04], ["Si", 0.1256, 0.8718, 0.0412], ["Si", 0.3751, 0.6253, 0.0401], ["Si", 0.6193, 0.3742, 0.0392], ["Si", 0.8775, 0.1257, 0.038], ["Si", 0.6292, 0.879, 0.0411], ["Si", 0.8798, 0.6303, 0.0406], ["Si", 0.9838, 0.2776, 0.9987], ["Si", 0.2695, 0.976, 0.0012], ["Si", 0.0228, 0.733, 0.9976], ["Si", 0.2305, 0.5236, 0.9971], ["Si", 0.5094, 0.2311, 0.9961], ["Si", 0.7285, 0.0216, 0.9972], ["Si", 0.481, 0.7765, 0.0028], ["Si", 0.7708, 0.4847, 0.0034], ["O", 0.0221, 0.9785, 0.6227], ["La", 0.2886, 0.2138, 0.7368], ["N", 0.3733, 0.4141, 0.7351], ["La", 0.8296, 0.7147, 0.7242], ["N", 0.1884, 0.1869, 0.5745], ["O", 0.1674, 0.4393, 0.5208], ["O", 0.3935, 0.0462, 0.889], ["N", 0.9325, 0.6408, 0.5244], ["O", 0.2992, 0.4256, 0.5899], ["O", 0.5386, 0.7149, 0.961], ["N", 0.2413, 0.7206, 0.4609], ["N", 0.9355, 0.8328, 0.8685], ["O", 0.905, 0.3796, 0.8356], ["O", 0.74, 0.5711, 0.8721], ["La", 0.777, 0.9323, 0.8305], ["O", 0.1973, 0.034, 0.9622], ["O", 0.4839, 0.6226, 0.5227], ["La", 0.4848, 0.8729, 0.6029], ["N", 0.6194, 0.0767, 0.6124], ["Al", 0.3309, 0.9987, 0.6783], ["O", 0.8746, 0.381, 0.9881], ["O", 0.347, 0.8379, 0.6858], ["O", 0.4306, 0.6115, 0.8877], ["O", 0.9442, 0.556, 0.756], ["O", 0.5287, 0.0177, 0.4497], ["La", 0.615, 0.2006, 0.6826], ["La", 0.8763, 0.3819, 0.7146], ["O", 0.7817, 0.1462, 0.5425], ["N", 0.6789, 0.8133, 0.6793], ["La", 0.7231, 0.7059, 0.5305], ["O", 0.5523, 0.3637, 0.6361], ["O", 0.629, 0.1173, 0.8282], ["La", 0.1646, 0.5175, 0.753], ["La", 0.5063, 0.4933, 0.9418], ["O", 0.4587, 0.6364, 0.6116], ["O", 0.5652, 0.5814, 0.7123], ["La", 0.802, 0.9383, 0.6349], ["O", 0.5288, 0.2127, 0.5393], ["N", 0.7677, 0.7888, 0.4605], ["La", 0.0036, 0.7421, 0.4648], ["O", 0.1812, 0.0366, 0.6984], ["O", 0.7633, 0.7519, 0.7929], ["O", 0.446, 0.0707, 0.7074], ["O", 0.473, 0.826, 0.793], ["La", 0.6984, 0.3214, 0.8179], ["O", 0.6947, 0.2063, 0.4475], ["La", 0.3938, 0.1999, 0.6038], ["La", 0.0932, 0.1768, 0.641], ["Al", 0.0314, 0.7427, 0.9053], ["O", 0.6198, 0.1269, 0.9893], ["N", 0.766, 0.9844, 0.9493], ["Al", 0.1678, 0.3517, 0.5662], ["O", 0.614, 0.6276, 0.4248], ["O", 0.8542, 0.5543, 0.6677], ["O", 0.1412, 0.6094, 0.8151], ["O", 0.7814, 0.7469, 0.5989], ["O", 0.1255, 0.626, 0.986], ["O", 0.2483, 0.0867, 0.8007], ["La", 0.491, 0.2276, 0.4691], ["La", 0.0703, 0.2363, 0.8235], ["La", 0.4498, 0.8238, 0.4919], ["N", 0.3393, 0.8461, 0.5499], ["La", 0.2235, 0.5451, 0.8763], ["La", 0.4453, 0.0164, 0.8208], ["N", 0.3794, 0.8793, 0.9837], ["La", 0.1694, 0.9671, 0.5694], ["La", 0.1393, 0.8046, 0.6669], ["N", 0.9707, 0.7918, 0.954], ["N", 0.8721, 0.3718, 0.4315], ["La", 0.3958, 0.8343, 0.9137], ["O", 0.3789, 0.8738, 0.418], ["N", 0.3159, 0.0039, 0.6234], ["La", 0.6575, 0.6034, 0.644], ["La", 0.7421, 0.7675, 0.9283], ["N", 0.6117, 0.8602, 0.8779], ["La", 0.5306, 0.4495, 0.5614], ["Al", 0.5405, 0.4492, 0.7456], ["La", 0.2609, 0.205, 0.9211], ["O", 0.9673, 0.9714, 0.4535], ["N", 0.0442, 0.5355, 0.4494], ["La", 0.254, 0.4975, 0.4577], ["O", 0.1886, 0.6027, 0.6911], ["N", 0.6744, 0.3323, 0.7381], ["La", 0.8645, 0.4171, 0.9097], ["O", 0.5677, 0.4817, 0.7981], ["O", 0.7301, 0.2701, 0.8912], ["La", 0.7568, 0.0081, 0.4768], ["O", 0.2876, 0.2723, 0.4485], ["O", 0.127, 0.1195, 0.4211], ["N", 0.7329, 0.4805, 0.5724], ["N", 0.6231, 0.9266, 0.5325], ["La", 0.6108, 0.1109, 0.9115], ["O", 0.4812, 0.4385, 0.4489], ["O", 0.0129, 0.381, 0.5863], ["La", 0.948, 0.5988, 0.5973], ["La", 0.5096, 0.7915, 0.7243], ["La", 0.5745, 0.6674, 0.8344], ["La", 0.1174, 0.9238, 0.8369], ["La", 0.8008, 0.2822, 0.5964], ["O", 0.0142, 0.5826, 0.8949], ["La", 0.9455, 0.434, 0.5029], ["O", 0.7252, 0.5319, 0.9587], ["O", 0.285, 0.4779, 0.9536], ["O", 0.1287, 0.7218, 0.6022], ["La", 0.3551, 0.4781, 0.6646], ["La", 0.2812, 0.6407, 0.5607], ["O", 0.0269, 0.2407, 0.9531], ["Al", 0.6353, 0.0826, 0.5568], ["O", 0.9585, 0.0365, 0.7983], ["O", 0.2084, 0.3349, 0.8679], ["N", 0.469, 0.2712, 0.9485], ["O", 0.0893, 0.0843, 0.8792], ["La", 0.9839, 0.0701, 0.7296], ["N", 0.072, 0.2765, 0.7479], ["O", 0.9626, 0.8626, 0.7048], ["N", 0.8575, 0.1943, 0.6699], ["La", 0.9163, 0.6086, 0.8262], ["O", 0.1881, 0.7798, 0.8915], ["O", 0.2801, 0.2703, 0.6634], ["La", 0.9854, 0.0158, 0.9382]]}, "definitions": "The barrier for holes is the channel's valence edge less the insulator's, and that for electrons is the insulator's conduction edge less the channel's. By our own rule, the glass's valence edge passes over one filled level for every 20 anions, which in oxides usually puts it 0.2 to 0.7 eV under the highest, and with nitrogen can put it further. Its conduction edge passes over up to as many empty levels that are spread over fewer than ten atoms.", "run_times": ["r²SCAN and HSE06 on the channel's crystal in our DFT code (8 atoms): 26 s on 16 vCPUs (Intel Xeon).", "melt, quench and vibrations of the glass with PET-MAD, 6 runs (92 atoms): 1,644 to 2,955 s each on 4 vCPUs (AMD EPYC).", "r²SCAN relaxation of the glass in our DFT code, 6 runs (92 atoms): 288 to 841 s each on 16 vCPUs (AMD EPYC, Intel Xeon).", "levels of the glass in our DFT code, once with HSE06 and twice with dielectric-dependent PBE0, 6 runs (92 atoms): 302 to 746 s each on 16 vCPUs (AMD EPYC, Intel Xeon).", "melt and quench of the insulator on the channel with PET-MAD, 10 runs (208 atoms): 498 to 1,017 s each on 16 vCPUs (AMD EPYC, Intel Xeon).", "r²SCAN relaxation of the stack in our DFT code, 10 runs (208 atoms): 173 to 416 s each on 16 vCPUs (AMD EPYC, Intel Xeon)."]}